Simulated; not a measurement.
{"formula": "HfNi2Ga5", "space_group": "I4/mmm", "property": "Bader charges", "method": {"name": "r²SCAN, with Bader's analysis of the density", "program": "our DFT code", "known_error": "In our tests on over 100 crystals, our DFT code's and VASP's mean charges of an element differed by 0.01 e in the median, and by about 0.3 e at most, in perchlorates, where our DFT code's match a calculation with all the electrons."}, "notes": ["Sites are numbered by element in the order of the structure's list, and are given only where an element's atoms differ by 0.05 e or more.", "A Bader charge is not an oxidation state: in a salt it's usually smaller, and in an alloy it also counts how the atoms share the space.", "Our own script averages the atoms' charges, and gives any maximum of the density on a bond between two like atoms of a non-metal or metalloid to those atoms.", "Electrons between the atoms, as in an electride, count as an atom's unless the density has a maximum there.", "The values leave out spin–orbit coupling."], "values": {"mean_charges_e": {"Hf": 1.31, "Ni": -0.38, "Ga": -0.11}, "charges_of_unlike_sites_e": {"Ga1": -0.49, "Ga2": -0.01}, "mean_basin_volumes_Å3": {"Hf": 14.7, "Ni": 12.3, "Ga": 15.0}}, "structure": {"cell": {"a": 3.961, "c": 14.601}, "sites": [["Hf", "2a", 0, 0, 0], ["Ni", "4e", 0, 0, 0.238], ["Ga", "2b", 0, 0, 0.5], ["Ga", "8g", 0, 0.5, 0.1462]], "relaxed_in": "r²SCAN", "starting_structure": "a calculated one from the Alexandria database"}, "ground_state": {"method": "r²SCAN", "program": "our DFT code", "energy_above_hull_meV_per_atom": 46, "magnetic_order": "none"}, "run_times": {"this_property": ["Our DFT code, r²SCAN single point with Bader charges (8 atoms, 800 k-points): 27 s on 4 vCPUs (AMD EPYC)."]}}